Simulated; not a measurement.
{"formula": "Sc6PtZn5", "space_group": "Cmmm", "property": "relaxed structure and formation energy", "method": {"name": "r²SCAN", "program": "dft", "known_error": "On alloys and other crystals with few anions or none in our tests, it missed measured formation enthalpies by 0.05 eV per atom and volumes by 1.5% on average. Its competing phases and elements may have used any of our builds. Put on one zero, their energies agreed within 0.13 meV per atom in nine of ten, but about one magnetic run in fifty ended in another state."}, "notes": ["A learned potential took the relaxation's first steps, and DFT finished it. No distortion of lower symmetry was looked for, except any that an order of spins or orbitals brings, so the crystal may be unstable against one.", "The values with spin–orbit coupling rest on a further run, with no atom moved. All the others leave it out.", "The hull is built from a list of measured and predicted phases of these elements, in the same method. Most of those were relaxed by a learned potential and then loosely by DFT, which in a few left the potential's cell as it was.", "In our tests the cohesive energies of 22 transition metals missed by 0.4 eV per atom on average, and a compound carries its elements' errors in proportion.", "The states at the Fermi level are averaged over about 0.1 eV.", "A label such as Sc1 counts that element's sites, in the structure's order.", "The formation energy is relative to hcp Sc (ferromagnetic in r²SCAN, unlike the real metal; the moments lower that metal by about 40 meV per Sc atom), fcc Pt and hcp Zn.", "Our list of phases has no other structure of this formula, so none was compared."], "values": {"formation_energy_eV_per_atom": -0.579, "energy_above_hull_meV_per_atom": 0, "cohesive_energy_eV_per_atom": 3.68, "band_gap_eV": 0.0, "states_at_fermi_level_per_eV_per_atom": 0.63, "unenhanced_sommerfeld_coefficient_mJ_per_K2_per_mol_of_atoms": 1.49, "density_g_per_cm3": 6.0, "volume_Å3_per_atom": 18.26, "magnetic_order": "none", "formation_energy_with_spin_orbit_eV_per_atom": -0.578, "band_gap_with_spin_orbit_eV": 0.0, "states_at_fermi_level_with_spin_orbit_per_eV_per_atom": 0.63, "dimensions_of_bonding": 3, "is_polar": false, "nearest_neighbours_Å": {"Sc–Pt": 2.84, "Sc–Zn": 2.84}, "neighbours": {"Sc1": "2 Pt at 2.86 Å, 6 Zn (2 at 2.89, 2 at 2.90 and 2 at 2.91 Å) and 6 Sc (1 at 3.26, 4 at 3.29 and 1 at 3.38 Å)", "Sc2": "7 Zn at 2.84 to 2.89 Å, 1 Pt at 2.84 Å and 6 Sc at 3.29 to 3.36 Å", "Pt": "8 Sc (4 at 2.84 and 4 at 2.86 Å) and 6 Zn (2 at 3.32 and 4 at 3.36 Å)", "Zn1": "8 Sc (4 at 2.85 and 4 at 2.89 Å), 2 Pt at 3.32 Å and 4 Zn at 3.33 Å", "Zn2": "8 Sc (2 at 2.84, 4 at 2.87 and 2 at 2.91 Å), 4 Zn (2 at 3.22 and 2 at 3.32 Å) and 2 Pt at 3.36 Å", "Zn3": "8 Sc (4 at 2.88, 2 at 2.89 and 2 at 2.90 Å) and 6 Zn (2 at 3.29, 2 at 3.32 and 2 at 3.33 Å)"}, "lowest_mixture_of_other_formulas": [{"formula": "Sc4PtZn3", "space_group": "Pmmm", "share_of_atoms": 0.667, "formation_energy_eV_per_atom": -0.657, "structure_is_from": "Alexandria"}, {"formula": "ScZn", "space_group": "Pm-3m", "share_of_atoms": 0.333, "formation_energy_eV_per_atom": -0.407, "structure_is_from": "the Materials Project"}], "energy_above_that_mixture_meV_per_atom": -6}, "structure": {"cell": {"a": 4.691, "b": 14.051, "c": 6.648}, "sites": [["Sc", "4k", 0, 0, 0.2455], ["Sc", "8n", 0, 0.3358, 0.2485], ["Pt", "2b", 0.5, 0, 0], ["Zn", "2c", 0.5, 0, 0.5], ["Zn", "4i", 0, 0.1717, 0], ["Zn", "4j", 0, 0.168, 0.5]], "relaxed_in": "r²SCAN", "before_relaxation": {"source": "a calculated one from the Alexandria database", "space_group": "Cmmm", "cell": {"a": 4.713, "b": 14.117, "c": 6.697}, "sites": [["Sc", "4k", 0, 0, 0.2453], ["Sc", "8n", 0, 0.3358, 0.2484], ["Pt", "2b", 0.5, 0, 0], ["Zn", "2c", 0.5, 0, 0.5], ["Zn", "4i", 0, 0.1717, 0], ["Zn", "4j", 0, 0.1675, 0.5]]}}, "notes_on_the_results": {"notes": ["The relaxed crystal is itself among the listed phases, one from Alexandria.", "No lower state came from starting with parallel or opposed spins."]}, "run_times": {"relaxation_and_ground_state": ["The learned potential PET-MAD, first guess at the structure, which DFT may not use (12 atoms): 12 s on 4 vCPUs (AMD EPYC).", "r²SCAN single point, 10 runs (12 atoms): from 12 s (160 k-points, light settings) to 38 s (144 k-points, spin-polarised, light settings) on 4 vCPUs (AMD EPYC), summing to 4.2 min.", "r²SCAN single point, 3 runs: from 9 s (12 atoms, 432 k-points) to 17 s (24 atoms, 80 k-points, spin-polarised, light settings) on 16 vCPUs (AMD EPYC), summing to 41 s.", "r²SCAN relaxation, 2 runs (12 atoms): 11 s (200 k-points, 5 steps) and 18 s (432 k-points, 4 steps) on 16 vCPUs (AMD EPYC).", "r²SCAN single point with band energies (12 atoms, 192 k-points, bands at 188 k-points): 12 s on 16 vCPUs (AMD EPYC).", "r²SCAN single point with density of states (12 atoms, 72 k-points, 576-point k-mesh for the density of states): 12 s on 16 vCPUs (AMD EPYC).", "r²SCAN+SOC single point with density of states (12 atoms, 72 k-points, 576-point k-mesh for the density of states): 28 s on 16 vCPUs (AMD EPYC).", "Together these used 50 vCPU-minutes."]}}